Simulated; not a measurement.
{"formula": "La2PdTe3", "space_group": "Pnma", "property": "Bader charges", "method": {"name": "r²SCAN+rVV10, with Bader's analysis of the density", "program": "our DFT code", "known_error": "In our tests on over 100 crystals, our DFT code's and VASP's mean charges of an element differed by 0.01 e in the median, and by about 0.3 e at most, in perchlorates, where our DFT code's match a calculation with all the electrons."}, "notes": ["Sites are numbered by element in the order of the structure's list, and are given only where an element's atoms differ by 0.05 e or more.", "A Bader charge is not an oxidation state: in a salt it's usually smaller, and in an alloy it also counts how the atoms share the space.", "Our own script averages the atoms' charges, and gives any maximum of the density on a bond between two like atoms of a non-metal or metalloid to those atoms.", "The values leave out spin–orbit coupling.", "The remaining notes are on the crystal's structure and ground state.", "Without spin–orbit coupling, a narrow gap in r²SCAN+rVV10 of a compound of Sb, Te, Hg or Tl can be too wide as well as too narrow."], "caution": "The crystal's structure or ground state is in some doubt; see the notes after the results.", "structure": {"cell": {"a": 12.675, "b": 4.507, "c": 12.312}, "sites": [["La", "4c", 0.031, 0.25, 0.1867], ["La", "4c", 0.2002, 0.25, 0.4903], ["Pd", "4c", 0.2866, 0.25, 0.7531], ["Te", "4c", 0.1171, 0.25, 0.9355], ["Te", "4c", 0.2975, 0.25, 0.1841], ["Te", "4c", 0.4575, 0.25, 0.8785]], "relaxed_in": "r²SCAN+rVV10", "starting_structure": "a calculated one from the Alexandria database"}, "values": {"mean_charges_e": {"La": 1.69, "Pd": -0.54, "Te": -0.95}, "charges_of_unlike_sites_e": {"Te1": -1.12, "Te2": -0.75, "Te3": -0.97}, "mean_basin_volumes_Å3": {"La": 22.9, "Pd": 22.9, "Te": 35.7}}, "ground_state": {"method": "r²SCAN+rVV10", "program": "our DFT code", "energy_above_hull_meV_per_atom": 0, "magnetic_order": "none"}, "notes_on_the_results": {"notes": ["The remaining notes are on the crystal's structure and ground state.", "The ground state's band edges weren't searched for again with spin–orbit coupling, so its gap with that may be too wide."]}, "run_times": {"this_property": ["Our DFT code, r²SCAN+rVV10 single point with Bader charges (24 atoms, 72 k-points): 18 s on 16 vCPUs (AMD EPYC)."]}}